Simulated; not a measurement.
{"subject": "A step of wet etching: the Si–N bond of Si(NHSiH₃)(OSiH₃)(OH)–NHSiH₃, attacked in water by water, helped by H₃PO₄, with 3 further water molecules", "context": "The cluster is a free molecule that stands for one site of silicon oxynitride, with no lattice to hold it. The etchant is met in hot phosphoric acid. Clusters and etchants are crossed systematically, so this needn't be a workable etch, and one step's rate isn't a film's etch rate.", "cluster_smiles": "O[Si:1](N[SiH3])(O[SiH3])[NH:2][SiH3]", "etchant_smiles": "[OH2:3].OP(O)(O)=O", "numbered_atoms": "1 is the centre, 2 leaves it, and 3 or an atom like it attacks. Protons on N, O, S and halogens are free to move, so the names are of the starting forms.", "total_charge": 0, "method": {"search": "A learned potential (OrbMol-v2), with a correction for the solvent that we fitted to DFT, searched at random for the complexes, intermediates and saddles, with protons passing directly or by way of the other molecules. It kept only paths on which the named etchant breaks the named bond, though a water may bind the centre too, and which leave the cluster's other bonds whole. So an attack by another of the molecules, on another bond or on a capping group may be faster. Most of that search ran on a quicker network that we taught to copy the potential, which then refined the lowest. All structures are closed shells, so no path by way of radicals, or of the solid's own electrons and holes, was searched.", "structures_and_vibrations": "B3LYP-D4 in PySCF, in a C-PCM continuum of water with SMD's radii (but at least 2 Å for metals), then converged the lowest candidates, followed each saddle downhill to both its ends by relaxations in short steps, and gave the vibrations, by differences of its forces. Its basis is def2-SVP on H to F, and def2-TZVP on heavier atoms without the main groups' f functions, with diffuse functions on N, chalcogens and halogens. Every structure, vibration and energy here is from DFT or beyond. ", "energies": "Final energies are single points by PySCF, in the def2-TZVPD basis with density fitting, in SMD's continuum of water at 25 °C, with SMD18's radii for Br and I and at least 2 Å for each metal. Elements past Kr have def2's scalar-relativistic core potentials, and there is no other relativity, no spin–orbit coupling and no counterpoise correction. The second continuum is C-PCM, with 1.2 times the van der Waals radii (1.32 Å for H, and at least 2.4 Å for metals) and no surface tensions. The values in a vacuum are on the same structures. There most ions with two or more negative charges don't bind their last electrons, which only the basis holds in. CCSD(T) is a composite estimate of its basis limit in a vacuum, with ωB97M-V's solvation energy added: Hartree–Fock in quadruple zeta, MP2's correlation extrapolated from triple and quadruple zeta (both by PySCF), and Psi4's DLPNO-CCSD(T) less its local MP2 in triple zeta, with its normal cut-offs, but for a tight one on pairs and looser ones on triples. The bases are jun-cc-pV(n+d)Z for H, B to F and Al to Cl, cc-pwCVnZ for the d block, and aug-cc-pwCVnZ less its highest diffuse shell for the heavier p block, with core potentials from Cu on. The d block's outer cores and the heavier p block's d shells are correlated, and other cores are frozen. On 14 small reactions of ours, the local approximation was 0.014 eV (0.6% of their mean size) from canonical CCSD(T) on average, and at most 0.04 eV (3%), and bound every complex a little too weakly.", "charges_and_bond_orders": "Charges, Wiberg's bond orders (both in intrinsic atomic orbitals) and frontier levels are ωB97M-V's in SMD. Atoms are numbered by their lines in that point's own structure, and angles are in degrees.", "free_energies": "A free energy adds to each method's energy the zero-point and thermal terms of a rigid rotor and harmonic oscillator, with Grimme's free-rotor entropy for soft modes, at 1 mol/L. Each state is the lowest arrangement that was found for it, with no symmetry number or entropy of conformers, so values are for one bond. Changes of conformer and of hydrogen bonds, the moves of protons away from an intermediate's centre or within the reactants' and products' complexes, and a metal's uptake of water are all taken to be fast.", "barriers_and_rates": "The barrier is the largest rise in free energy along the path, from the separate reactants, their complex, or any intermediate that is reached before that rise's top. B3LYP-D4, with estimated thermal terms, judges which minima off the path are so reached. But where such a minimum seemed deep enough to raise the barrier, and its way in lay within about 30 kJ/mol of that top, ωB97M-V at 25 °C settles it for all methods. Every method's barrier is along the path that is lowest by ωB97M-V, which needn't be its own lowest. Rates are Eyring's, with no tunnelling or recrossing. The continuum is that of pure water at 25 °C at every temperature, which is a rough stand-in for a hot or concentrated bath, and its own entropy is counted in the energy. Bringing molecules together costs a gas's entropy here, so a barrier from the separate reactants probably grows too fast with temperature, by roughly 15 kJ/mol in 100 K, and these rates give no reliable activation energy. One sort of minimum off the path doesn't count towards the barrier: one with another of the molecules on its centre, if breaking the named bond from there was found to be clearly easier than returning to the path."}, "known_errors": "These calculations missed their check against measurements, in every method. On 31 measured rates of molecules in water, ωB97M-V's barriers are 13 kJ/mol (17%) off on average, which is over a hundredfold in rate. It orders 49 of 53 clearly different pairs of molecules' rates rightly, but its differences are about as far off as the measured ones are large. Against 19 etch rates of Si, Ge and their compounds, each taken as one site's barrier, it's 27 kJ/mol (30%) off, and orders only 16 of 21 clear pairs rightly, so it doesn't predict selectivities. Its 22 activation energies are 30 kJ/mol (51%) too low on average. No molecule tested an oxidation, fluoride's attack on Si, or any bond of Si or Ge but Si–O, and nothing tested HfO₂, ZrO₂, a low-k film or any III–V compound but AlN. For Si–N bonds, ωB97M-V's barriers are 38 kJ/mol (40%) too low on average against six etch rates of silicon nitride, and they wrongly make it faster than silica in dilute HF. Water's own path also runs in such a bath, so a barrier above water's doesn't mean that this etchant slows the step. In our own tests, three new searches in place of the one, with an earlier and less thorough way of following them up, moved 102 barriers by 4 kJ/mol (6%) on average, 13 of them by over 10, and by at most 26. Converging and vibrating the structures again in a triple-zeta basis on every atom moved 21 smaller cases' barriers by 1.2 kJ/mol (1.4%) on average, and by at most 4. The forces leave out the grid's response. Adding it, on a finer grid, moved 34 structures' free energies by 0.3 kJ/mol on average (0.4% of a typical barrier), and by at most 3.", "separate_reactants": {"about": "The zero of every level is the cluster alone at 1 mol/L, and the etchant together with its waters at 1 mol/L, each in the continuum.", "cluster": {"centre": "Si2", "centre's_charge": 1.85, "centre's_neighbours": [{"atoms": "Si2–N5", "group": "NH(Si), which leaves", "length_ang": 1.708, "bond_order": 0.77, "charge": -1.2, "hydrogen_bonds_accepted": 0}, {"atoms": "Si2–O1", "group": "OH", "length_ang": 1.646, "bond_order": 0.75, "charge": -0.9, "hydrogen_bonds_accepted": 0, "angle_from_the_leaving_atom": 115}, {"atoms": "Si2–N3", "group": "NH(Si)", "length_ang": 1.704, "bond_order": 0.78, "charge": -1.2, "hydrogen_bonds_accepted": 0, "angle_from_the_leaving_atom": 110}, {"atoms": "Si2–O7", "group": "O(Si)", "length_ang": 1.642, "bond_order": 0.69, "charge": -1.02, "hydrogen_bonds_accepted": 0, "angle_from_the_leaving_atom": 104}], "highest_filled_eV": -9.837, "lowest_empty_eV": 0.784}, "etchant_with_its_waters": {"molecules": "H₃PO₄ + 4 H₂O", "highest_filled_eV": -11.133}}, "mechanism": "associative: the centre takes a new group, and the bond breaks afterwards", "lowest_path_found": [{"point": "the reactants' complex", "molecules": "Si₄H₁₃N₂O₂⁺ + H₂PO₄⁻ + 4 H₂O", "free_energy_at_25_C_kJ_per_mol": {"ωB97M-V": 31.0, "PBE0-D3(BJ)": 19.1, "r²SCAN-D4": 21.4, "LC-ωPBE-D3(BJ)": 23.8, "ωB97M-V in C-PCM": 36.3}, "energy_without_thermal_terms_by_ωB97M-V_kJ_per_mol": -39.1, "centre": "Si2", "centre's_charge": 1.88, "centre's_neighbours": [{"atoms": "Si2–N7", "group": "NH₂(Si), which leaves", "length_ang": 1.812, "bond_order": 0.57, "charge": -0.99, "hydrogen_bonds_accepted": 0}, {"atoms": "Si2–O1", "group": "OH", "length_ang": 1.613, "bond_order": 0.81, "charge": -0.9, "hydrogen_bonds_accepted": 1, "angle_from_the_leaving_atom": 107}, {"atoms": "Si2–N3", "group": "NH(Si)", "length_ang": 1.691, "bond_order": 0.81, "charge": -1.2, "hydrogen_bonds_accepted": 0, "angle_from_the_leaving_atom": 108}, {"atoms": "Si2–O5", "group": "O(Si)", "length_ang": 1.611, "bond_order": 0.76, "charge": -1.0, "hydrogen_bonds_accepted": 0, "angle_from_the_leaving_atom": 105}]}, {"point": "saddle 1", "what": "Between the two ends of its descents, Si2–O17 forms.", "unstable_mode_per_cm": "86i", "that_mode_mostly_changes": ["Si2–O17"], "free_energy_at_25_C_kJ_per_mol": {"ωB97M-V": 51.2, "PBE0-D3(BJ)": 51.5, "r²SCAN-D4": 47.9, "LC-ωPBE-D3(BJ)": 51.2, "ωB97M-V in C-PCM": 56.2}, "energy_without_thermal_terms_by_ωB97M-V_kJ_per_mol": -29.4, "centre": "Si2", "centre's_charge": 1.83, "centre's_neighbours": [{"atoms": "Si2–N7", "group": "NH₂(Si), which leaves", "length_ang": 1.827, "bond_order": 0.56, "charge": -0.97, "hydrogen_bonds_accepted": 0}, {"atoms": "Si2–O1", "group": "OH", "length_ang": 1.629, "bond_order": 0.79, "charge": -0.87, "hydrogen_bonds_accepted": 1, "angle_from_the_leaving_atom": 113}, {"atoms": "Si2–N3", "group": "NH(Si)", "length_ang": 1.694, "bond_order": 0.83, "charge": -1.18, "hydrogen_bonds_accepted": 0, "angle_from_the_leaving_atom": 114}, {"atoms": "Si2–O5", "group": "O(Si)", "length_ang": 1.655, "bond_order": 0.66, "charge": -1.01, "hydrogen_bonds_accepted": 0, "angle_from_the_leaving_atom": 97}, {"atoms": "Si2–O17", "group": "OH₂", "length_ang": 2.442, "bond_order": 0.17, "charge": -0.77, "hydrogen_bonds_accepted": 0, "angle_from_the_leaving_atom": 75}]}, {"point": "intermediate 1", "what": "an adduct", "molecules": "Si₄H₁₅N₂O₃⁺ + H₂PO₄⁻ + 3 H₂O", "free_energy_at_25_C_kJ_per_mol": {"ωB97M-V": 38.0, "PBE0-D3(BJ)": 36.0, "r²SCAN-D4": 30.9, "LC-ωPBE-D3(BJ)": 33.9, "ωB97M-V in C-PCM": 42.7}, "energy_without_thermal_terms_by_ωB97M-V_kJ_per_mol": -45.7, "centre": "Si2", "centre's_charge": 1.8, "centre's_neighbours": [{"atoms": "Si2–N7", "group": "NH₂(Si), which leaves", "length_ang": 2.005, "bond_order": 0.42, "charge": -0.93, "hydrogen_bonds_accepted": 0}, {"atoms": "Si2–O1", "group": "OH", "length_ang": 1.66, "bond_order": 0.72, "charge": -0.88, "hydrogen_bonds_accepted": 1, "angle_from_the_leaving_atom": 85}, {"atoms": "Si2–N3", "group": "NH(Si)", "length_ang": 1.719, "bond_order": 0.79, "charge": -1.18, "hydrogen_bonds_accepted": 0, "angle_from_the_leaving_atom": 92}, {"atoms": "Si2–O5", "group": "O(Si)", "length_ang": 1.646, "bond_order": 0.69, "charge": -1.02, "hydrogen_bonds_accepted": 0, "angle_from_the_leaving_atom": 89}, {"atoms": "Si2–O9", "group": "OH₂", "length_ang": 1.849, "bond_order": 0.45, "charge": -0.72, "hydrogen_bonds_accepted": 0, "angle_from_the_leaving_atom": 179}]}, {"point": "saddle 2", "what": "Between the two ends of its descents, H31 moves from O9 to O14.", "unstable_mode_per_cm": "424i", "that_mode_mostly_changes": ["O9–H31", "O14–H31"], "free_energy_at_25_C_kJ_per_mol": {"ωB97M-V": 33.6, "PBE0-D3(BJ)": 30.9, "r²SCAN-D4": 23.4, "LC-ωPBE-D3(BJ)": 30.1, "ωB97M-V in C-PCM": 32.6}, "energy_without_thermal_terms_by_ωB97M-V_kJ_per_mol": -39.6, "note": "By ωB97M-V, with the thermal terms, it lies under a neighbouring minimum, and so is no barrier from that side.", "centre": "Si2", "centre's_charge": 1.8, "centre's_neighbours": [{"atoms": "Si2–N7", "group": "NH₂(Si), which leaves", "length_ang": 2.068, "bond_order": 0.37, "charge": -0.93, "hydrogen_bonds_accepted": 0}, {"atoms": "Si2–O1", "group": "OH", "length_ang": 1.671, "bond_order": 0.7, "charge": -0.88, "hydrogen_bonds_accepted": 1, "angle_from_the_leaving_atom": 83}, {"atoms": "Si2–N3", "group": "NH(Si)", "length_ang": 1.724, "bond_order": 0.78, "charge": -1.17, "hydrogen_bonds_accepted": 0, "angle_from_the_leaving_atom": 89}, {"atoms": "Si2–O5", "group": "O(Si)", "length_ang": 1.655, "bond_order": 0.67, "charge": -1.02, "hydrogen_bonds_accepted": 0, "angle_from_the_leaving_atom": 87}, {"atoms": "Si2–O9", "group": "OH", "length_ang": 1.772, "bond_order": 0.53, "charge": -0.81, "hydrogen_bonds_accepted": 1, "angle_from_the_leaving_atom": 178}], "other_changing_bonds": [{"atoms": "O9–H31", "length_ang": 1.275, "bond_order": 0.35}, {"atoms": "O14–H31", "length_ang": 1.144, "bond_order": 0.48}]}, {"point": "intermediate 2", "what": "an adduct", "molecules": "Si₄H₁₄N₂O₃ + H₃PO₄ + 3 H₂O", "free_energy_at_25_C_kJ_per_mol": {"ωB97M-V": 27.4, "PBE0-D3(BJ)": 27.0, "r²SCAN-D4": 22.2, "LC-ωPBE-D3(BJ)": 23.4, "ωB97M-V in C-PCM": 31.7}, "energy_without_thermal_terms_by_ωB97M-V_kJ_per_mol": -48.7, "centre": "Si2", "centre's_charge": 1.8, "centre's_neighbours": [{"atoms": "Si2–N7", "group": "NH₂(Si), which leaves", "length_ang": 2.068, "bond_order": 0.37, "charge": -0.93, "hydrogen_bonds_accepted": 0}, {"atoms": "Si2–O1", "group": "OH", "length_ang": 1.672, "bond_order": 0.71, "charge": -0.89, "hydrogen_bonds_accepted": 1, "angle_from_the_leaving_atom": 84}, {"atoms": "Si2–N3", "group": "NH(Si)", "length_ang": 1.725, "bond_order": 0.77, "charge": -1.18, "hydrogen_bonds_accepted": 0, "angle_from_the_leaving_atom": 89}, {"atoms": "Si2–O5", "group": "O(Si)", "length_ang": 1.664, "bond_order": 0.66, "charge": -1.01, "hydrogen_bonds_accepted": 0, "angle_from_the_leaving_atom": 85}, {"atoms": "Si2–O9", "group": "OH", "length_ang": 1.764, "bond_order": 0.55, "charge": -0.84, "hydrogen_bonds_accepted": 1, "angle_from_the_leaving_atom": 177}], "imaginary_modes_counted_as_real_per_cm": ["19i"]}, {"point": "saddle 3", "what": "Between the two ends of its descents, Si2–N7 breaks.", "unstable_mode_per_cm": "97i", "that_mode_mostly_changes": ["Si2–N7"], "free_energy_at_25_C_kJ_per_mol": {"ωB97M-V": 36.4, "PBE0-D3(BJ)": 37.2, "r²SCAN-D4": 31.1, "LC-ωPBE-D3(BJ)": 36.2, "ωB97M-V in C-PCM": 43.5}, "energy_without_thermal_terms_by_ωB97M-V_kJ_per_mol": -41.2, "centre": "Si2", "centre's_charge": 1.82, "centre's_neighbours": [{"atoms": "Si2–N7", "group": "NH₂(Si), which leaves", "length_ang": 2.373, "bond_order": 0.24, "charge": -0.96, "hydrogen_bonds_accepted": 0}, {"atoms": "Si2–O1", "group": "OH", "length_ang": 1.708, "bond_order": 0.61, "charge": -0.87, "hydrogen_bonds_accepted": 1, "angle_from_the_leaving_atom": 178}, {"atoms": "Si2–N3", "group": "NH(Si)", "length_ang": 1.711, "bond_order": 0.8, "charge": -1.17, "hydrogen_bonds_accepted": 0, "angle_from_the_leaving_atom": 84}, {"atoms": "Si2–O5", "group": "O(Si)", "length_ang": 1.662, "bond_order": 0.65, "charge": -1.0, "hydrogen_bonds_accepted": 1, "angle_from_the_leaving_atom": 82}, {"atoms": "Si2–O17", "group": "OH", "length_ang": 1.651, "bond_order": 0.73, "charge": -0.86, "hydrogen_bonds_accepted": 1, "angle_from_the_leaving_atom": 83}]}, {"point": "the products' complex", "molecules": "Si₃H₉NO₃ + H₂PO₄⁻ + SiH₆N⁺ + 3 H₂O", "free_energy_at_25_C_kJ_per_mol": {"ωB97M-V": -29.2, "PBE0-D3(BJ)": -34.3, "r²SCAN-D4": -36.2, "LC-ωPBE-D3(BJ)": -31.5, "ωB97M-V in C-PCM": -24.6}, "energy_without_thermal_terms_by_ωB97M-V_kJ_per_mol": -99.2, "centre": "Si2", "centre's_charge": 1.88, "centre's_neighbours": [{"atoms": "Si2–N7", "group": "NH₃(Si), which leaves", "length_ang": 4.729, "bond_order": 0, "charge": -0.79, "hydrogen_bonds_accepted": 0}, {"atoms": "Si2–O1", "group": "OH", "length_ang": 1.643, "bond_order": 0.73, "charge": -0.9, "hydrogen_bonds_accepted": 1}, {"atoms": "Si2–N3", "group": "NH(Si)", "length_ang": 1.701, "bond_order": 0.79, "charge": -1.2, "hydrogen_bonds_accepted": 0}, {"atoms": "Si2–O5", "group": "O(Si)", "length_ang": 1.64, "bond_order": 0.69, "charge": -1.02, "hydrogen_bonds_accepted": 0}, {"atoms": "Si2–O16", "group": "OH", "length_ang": 1.635, "bond_order": 0.77, "charge": -0.94, "hydrogen_bonds_accepted": 0}], "imaginary_modes_counted_as_real_per_cm": ["8i"]}], "barrier": {"at_25_C_kJ_per_mol": {"ωB97M-V": 51.2, "PBE0-D3(BJ)": 51.5, "r²SCAN-D4": 47.9, "LC-ωPBE-D3(BJ)": 51.2, "ωB97M-V in C-PCM": 56.2}, "range_over_the_methods_kJ_per_mol": 8.3, "that_range_as_percent_of_ωB97M-V's_barrier": 16, "by_ωB97M-V_it_runs": "from the separate reactants to saddle 1", "its_parts_by_ωB97M-V_kJ_per_mol": {"energy_in_a_vacuum": -77.3, "the_continuum": 47.9, "zero_point_energy": 17.8, "thermal_enthalpy": -3.8, "minus_T_times_entropy": 66.5}, "the_same_rise_by_the_structures'_B3LYP-D4_kJ_per_mol": 45.6}, "rates": [{"celsius": 25, "barrier_by_ωB97M-V_kJ_per_mol": 51.2, "log10_of_the_rate_per_second_with_1_mol_per_L_of_etchant": {"ωB97M-V": 3.8, "PBE0-D3(BJ)": 3.8, "r²SCAN-D4": 4.4, "LC-ωPBE-D3(BJ)": 3.8, "ωB97M-V in C-PCM": 2.9}, "log10_of_the_dilute_rate_constant_from_the_separate_reactants_by_ωB97M-V_L_per_mol_s": 3.8}, {"celsius": 80, "barrier_by_ωB97M-V_kJ_per_mol": 63.6, "log10_of_the_rate_per_second_with_1_mol_per_L_of_etchant": {"ωB97M-V": 3.5, "PBE0-D3(BJ)": 3.4, "r²SCAN-D4": 3.9, "LC-ωPBE-D3(BJ)": 3.5, "ωB97M-V in C-PCM": 2.7}}, {"celsius": 160, "barrier_by_ωB97M-V_kJ_per_mol": 81.7, "log10_of_the_rate_per_second_with_1_mol_per_L_of_etchant": {"ωB97M-V": 3.1, "PBE0-D3(BJ)": 3.1, "r²SCAN-D4": 3.5, "LC-ωPBE-D3(BJ)": 3.1, "ωB97M-V in C-PCM": 2.5}}], "other_minima": [{"point": "intermediate 3", "what": "an adduct", "molecules": "Si₄H₁₅PN₂O₆ + 4 H₂O", "free_energy_at_25_C_kJ_per_mol": {"ωB97M-V": 7.3, "PBE0-D3(BJ)": 8.5, "r²SCAN-D4": 6.5, "LC-ωPBE-D3(BJ)": -1.0, "ωB97M-V in C-PCM": 15.8}, "energy_without_thermal_terms_by_ωB97M-V_kJ_per_mol": -73.0, "centre": "Si2", "centre's_charge": 1.83, "centre's_neighbours": [{"atoms": "Si2–N7", "group": "NH₂(Si), which leaves", "length_ang": 1.963, "bond_order": 0.46, "charge": -0.93, "hydrogen_bonds_accepted": 0}, {"atoms": "Si2–O1", "group": "OH", "length_ang": 1.648, "bond_order": 0.75, "charge": -0.89, "hydrogen_bonds_accepted": 1, "angle_from_the_leaving_atom": 93}, {"atoms": "Si2–N3", "group": "NH₂(Si)", "length_ang": 1.952, "bond_order": 0.46, "charge": -0.94, "hydrogen_bonds_accepted": 0, "angle_from_the_leaving_atom": 177}, {"atoms": "Si2–O5", "group": "O(Si)", "length_ang": 1.637, "bond_order": 0.7, "charge": -1.0, "hydrogen_bonds_accepted": 0, "angle_from_the_leaving_atom": 92}, {"atoms": "Si2–O13", "group": "O(P)", "length_ang": 1.661, "bond_order": 0.66, "charge": -0.98, "hydrogen_bonds_accepted": 0, "angle_from_the_leaving_atom": 86}]}], "net_reaction": {"about": "That bond's reaction with the neutral reagent, between separate molecules in the continuum with no explicit water, each at 1 mol/L but for water, which is pure. Against eight measured equilibria, ωB97M-V's net reactions are 28 kJ/mol (109%) too favourable for the four in which HF replaces a borate's OH, and 6 (47%) off on average for the rest.", "smiles": "O + O[Si](N[SiH3])(N[SiH3])O[SiH3] >> N[SiH3] + O[Si](O)(N[SiH3])O[SiH3]", "free_energy_at_25_C_kJ_per_mol": {"ωB97M-V": -36.0, "PBE0-D3(BJ)": -32.2, "r²SCAN-D4": -39.4, "LC-ωPBE-D3(BJ)": -29.6, "CCSD(T)": -36.0, "ωB97M-V in C-PCM": -40.9}, "energy_without_thermal_terms_by_ωB97M-V_kJ_per_mol": -17.5}, "other_saddles_or_held_points": {"about": "These are the structures' own B3LYP-D4 energies, with no thermal terms, above the reactants' complex. None is on the paths above.", "list": [{"between": ["an adduct", "an adduct"], "is_a_saddle": true, "energy_kJ_per_mol": -2.9, "changing_bonds_ang": ["O–H 1.20", "O–H 1.21"]}, {"between": ["the products' complex", "an adduct"], "is_a_saddle": true, "energy_kJ_per_mol": 0.7, "changing_bonds_ang": ["Si–N 2.54"]}, {"between": ["intermediate 3", "an adduct"], "is_a_saddle": true, "energy_kJ_per_mol": 12.8, "changing_bonds_ang": ["N–H 1.28", "O–H 1.25"]}, {"between": ["intermediate 3", "an adduct"], "is_a_saddle": true, "energy_kJ_per_mol": 16.7, "changing_bonds_ang": ["Si–O 2.77"]}, {"between": ["the reactants' complex", "an adduct"], "is_a_saddle": true, "energy_kJ_per_mol": 19.0, "changing_bonds_ang": ["Si–O 2.50"]}, {"between": ["an adduct", "an adduct"], "is_a_saddle": true, "energy_kJ_per_mol": 35.8, "changing_bonds_ang": ["Si–O 2.66"]}, {"between": ["the reactants' complex", "an adduct"], "is_a_saddle": true, "energy_kJ_per_mol": 42.4, "changing_bonds_ang": ["Si–O 2.52"]}]}, "starts_in_the_search": 9608, "doubts": ["Some of these results are doubtful; see the notes after them."], "series": ["Si(OH)–NHSiH₃, with NHSiH₃ or OSiH₃ on the centre, in which what changes is the number of OSiH₃ groups on the centre", "Si(NHSiH₃)(OSiH₃)(OH)–NHSiH₃ with each etchant"], "structures_ang": {"the separate cluster": ["O -0.468 2.653 0.608", "Si -0.145 1.068 0.306", "N -0.271 0.276 1.810", "Si 0.622 -1.123 2.308", "N 1.383 0.756 -0.390", "Si 1.707 -0.051 -1.890", "O -1.207 0.523 -0.821", "Si -2.342 -0.632 -1.118", "H -0.572 3.248 -0.150", "H -0.959 0.631 2.475", "H 2.027 -0.804 2.679", "H -0.058 -1.699 3.493", "H 0.669 -2.133 1.222", "H 2.202 1.099 0.114", "H 1.002 -1.356 -1.957", "H 1.283 0.743 -3.073", "H 3.171 -0.278 -1.972", "H -2.071 -1.840 -0.302", "H -2.285 -0.975 -2.557", "H -3.688 -0.106 -0.785"], "the reactants' complex": ["O -0.652 0.581 1.447", "Si 0.756 0.895 0.725", "N 1.301 2.495 0.773", "Si 2.845 3.084 1.326", "O 1.921 -0.053 1.306", "Si 2.538 -1.213 2.306", "N 0.588 0.405 -1.011", "Si 2.091 -0.035 -1.935", "O -2.881 1.640 0.676", "O -1.176 -1.588 -1.592", "P -2.648 -1.275 -1.453", "O -3.214 -1.912 -0.116", "O -3.494 -2.024 -2.593", "O -3.035 0.177 -1.569", "O 0.209 -3.294 -0.004", "O -1.461 -2.064 1.809", "O -1.207 2.052 -2.363", "H -0.258 -2.716 -0.658", "H 0.636 3.218 0.491", "H 3.068 2.770 2.760", "H 3.957 2.478 0.554", "H 2.844 4.553 1.137", "H 2.856 -2.408 1.493", "H 1.540 -1.552 3.346", "H 3.768 -0.675 2.927", "H -0.087 -0.410 -1.115", "H 2.480 -1.383 -1.482", "H 3.115 0.978 -1.621", "H 1.714 -0.018 -3.362", "H -3.043 1.103 -0.145", "H -3.613 1.429 1.276", "H -3.320 -2.979 -2.654", "H -1.528 1.022 1.179", "H 0.063 1.164 -1.524", "H -2.548 -1.974 0.651", "H -1.147 -1.134 1.817", "H -1.924 1.409 -2.132", "H -0.756 -2.551 1.320", "H 1.147 -3.066 -0.086", "H -1.445 2.871 -1.902"], "saddle 1": ["O -0.291 -0.027 1.122", "Si 0.904 0.581 0.198", "N 1.450 2.183 0.277", "Si 2.994 2.686 0.902", "O 2.215 -0.232 0.797", "Si 2.743 -1.184 2.031", "N 0.937 -0.134 -1.483", "Si 2.442 -1.022 -1.995", "O -2.893 0.624 1.223", "O -1.047 -1.871 -1.955", "P -2.487 -1.643 -1.579", "O -2.883 -2.582 -0.356", "O -3.472 -2.164 -2.736", "O -2.902 -0.217 -1.319", "O -2.228 3.261 0.891", "O -0.995 -2.664 1.473", "O -0.932 1.679 -0.979", "H -2.960 3.815 0.582", "H 0.861 2.922 -0.101", "H 4.128 2.174 0.092", "H 3.007 4.169 0.862", "H 3.197 2.236 2.301", "H 4.223 -1.161 2.014", "H 2.263 -2.573 1.837", "H 2.247 -0.668 3.330", "H 0.110 -0.809 -1.618", "H 2.510 -2.266 -1.210", "H 3.598 -0.134 -1.788", "H 2.240 -1.309 -3.431", "H -3.402 0.082 1.845", "H -3.074 0.263 0.315", "H -3.285 -3.070 -3.036", "H -1.228 0.306 1.142", "H 0.732 0.619 -2.153", "H -2.160 -2.658 0.345", "H -0.642 -1.748 1.387", "H -1.641 1.024 -1.190", "H -0.260 -3.242 1.216", "H -2.643 2.408 1.156", "H -1.378 2.345 -0.406"], "intermediate 1": ["O 0.095 1.323 -0.252", "Si -0.144 0.287 1.022", "N 0.735 0.356 2.498", "Si 1.819 -0.815 3.184", "O -1.394 -0.767 0.836", "Si -2.003 -2.237 1.227", "N -1.449 1.663 1.672", "Si -0.971 3.398 1.509", "O 1.038 -0.982 0.381", "O 0.461 -0.873 -3.572", "P -0.370 -1.869 -2.813", "O -1.845 -1.307 -2.605", "O -0.641 -3.186 -3.695", "O 0.199 -2.400 -1.521", "O 1.855 0.954 -2.267", "O 3.403 -0.259 -0.428", "O -2.060 1.233 -1.962", "H 0.795 1.158 -0.935", "H 0.478 1.082 3.165", "H 1.246 -2.184 3.189", "H 3.130 -0.875 2.492", "H 2.054 -0.393 4.588", "H -2.775 -2.128 2.492", "H -0.924 -3.235 1.414", "H -2.911 -2.677 0.143", "H -1.721 1.437 2.636", "H -1.754 4.164 2.506", "H 0.469 3.507 1.806", "H -1.308 3.840 0.144", "H 1.981 -0.701 0.143", "H 0.691 -1.562 -0.406", "H -2.305 1.499 1.127", "H -1.905 -0.325 -2.386", "H -0.996 -2.999 -4.581", "H 2.006 1.720 -2.839", "H 1.354 0.280 -2.813", "H 3.849 0.374 0.156", "H 3.033 0.278 -1.172", "H -1.289 1.389 -1.367", "H -1.929 1.830 -2.714"], "saddle 2": ["O -0.035 1.412 -0.266", "Si -0.124 0.317 0.993", "N 0.747 0.469 2.473", "Si 1.971 -0.598 3.082", "O -1.370 -0.765 0.872", "Si -1.891 -2.242 1.342", "N -1.522 1.661 1.710", "Si -1.125 3.405 1.543", "O 1.043 -0.834 0.319", "O 0.456 -0.988 -3.483", "P -0.379 -1.940 -2.690", "O -1.846 -1.425 -2.467", "O -0.705 -3.288 -3.479", "O 0.250 -2.387 -1.356", "O 1.650 1.122 -2.385", "O 3.399 0.151 -0.575", "O -2.177 1.082 -1.939", "H 0.638 1.284 -0.980", "H 0.423 1.139 3.166", "H 1.541 -2.019 3.104", "H 3.248 -0.527 2.331", "H 2.237 -0.173 4.482", "H -2.776 -2.797 0.292", "H -2.667 -2.115 2.603", "H -0.759 -3.169 1.580", "H -1.763 1.411 2.676", "H -1.539 3.852 0.200", "H -1.888 4.146 2.577", "H 0.321 3.585 1.777", "H 1.938 -0.496 0.051", "H 0.633 -1.630 -0.589", "H -2.373 1.451 1.175", "H -1.953 -0.426 -2.286", "H 0.068 -3.855 -3.634", "H 1.694 1.854 -3.018", "H 1.217 0.359 -2.858", "H 3.975 -0.540 -0.936", "H 2.943 0.549 -1.354", "H -1.429 1.315 -1.336", "H -2.070 1.650 -2.717"], "intermediate 2": ["O 0.779 1.879 -0.550", "Si 0.536 1.009 0.857", "N 1.413 1.344 2.305", "Si 2.563 0.303 3.073", "O -0.813 0.038 0.920", "Si -1.383 -1.430 1.376", "N -0.759 2.554 1.316", "Si -2.033 2.205 2.532", "O 1.571 -0.345 0.401", "O 1.136 -0.937 -3.449", "P 0.145 -1.686 -2.627", "O -1.225 -0.935 -2.463", "O -0.228 -3.058 -3.289", "O 0.664 -2.082 -1.202", "O 2.668 0.953 -2.243", "O -1.938 -4.455 -1.895", "O -1.270 1.630 -2.295", "H 1.494 1.544 -1.154", "H 1.187 2.178 2.843", "H 3.809 0.117 2.283", "H 2.931 0.950 4.360", "H 2.017 -1.045 3.371", "H -2.165 -2.030 0.270", "H -2.281 -1.248 2.544", "H -0.284 -2.345 1.765", "H -1.203 2.804 0.424", "H -2.475 3.492 3.116", "H -3.157 1.549 1.838", "H -1.457 1.349 3.587", "H 2.454 -0.112 0.079", "H 1.038 -1.343 -0.581", "H -0.211 3.386 1.564", "H -1.209 0.087 -2.419", "H -0.900 -3.615 -2.775", "H 2.927 1.605 -2.912", "H 2.152 0.264 -2.734", "H -2.121 -3.950 -1.084", "H -2.800 -4.533 -2.335", "H -0.520 1.838 -1.681", "H -1.052 2.066 -3.133"], "saddle 3": ["O -0.027 0.036 2.196", "Si 0.325 0.771 0.695", "N 1.346 2.012 1.283", "Si 2.039 2.084 2.872", "O 1.016 -0.576 0.008", "Si 2.256 -1.601 0.408", "N 0.812 1.716 -1.426", "Si 2.434 1.439 -2.077", "O -2.230 1.507 -2.207", "O -3.242 -0.566 0.633", "P -3.331 -1.778 -0.372", "O -2.260 -2.835 0.073", "O -2.845 -1.277 -1.789", "O -4.716 -2.295 -0.432", "O -0.335 -1.410 -2.304", "O -1.053 -2.451 2.287", "O -1.236 1.044 0.236", "H 0.159 -1.151 -1.496", "H 1.672 2.740 0.653", "H 2.961 3.248 2.883", "H 1.022 2.279 3.937", "H 2.812 0.861 3.207", "H 2.382 -2.570 -0.703", "H 1.960 -2.315 1.671", "H 3.511 -0.829 0.560", "H 0.097 1.343 -2.060", "H 2.561 0.003 -2.400", "H 3.417 1.832 -1.045", "H 2.667 2.240 -3.305", "H -2.927 2.177 -2.263", "H -2.695 0.647 -2.195", "H -1.842 -1.366 -1.977", "H -0.602 0.536 2.793", "H 0.595 2.716 -1.344", "H -1.771 -2.675 0.965", "H -0.315 -3.070 2.398", "H -2.431 0.031 0.542", "H -0.640 -1.546 2.267", "H -0.041 -2.311 -2.506", "H -1.503 1.360 -0.665"], "the products' complex": ["O 0.678 2.120 -0.625", "Si -0.914 1.945 -0.263", "N -1.836 3.052 -1.168", "Si -3.087 2.714 -2.321", "O -1.401 0.448 -0.724", "Si -2.338 -0.858 -0.369", "N 2.875 -0.618 -1.458", "Si 2.044 -2.216 -1.748", "O 1.721 1.394 -3.052", "O 2.267 0.662 0.945", "P 1.583 -0.213 1.968", "O 0.389 0.399 2.658", "O 1.241 -1.568 1.240", "O 2.639 -0.707 3.078", "O -1.651 -1.132 3.584", "O -1.145 2.142 1.344", "O -0.312 -3.227 2.506", "H 1.318 1.631 -0.035", "H -1.609 4.041 -1.050", "H -3.704 4.005 -2.708", "H -4.124 1.824 -1.739", "H -2.570 2.044 -3.544", "H -1.477 -2.037 -0.141", "H -3.239 -1.117 -1.517", "H -3.148 -0.591 0.846", "H 2.534 0.105 -2.144", "H 2.578 -3.184 -0.777", "H 0.602 -1.963 -1.624", "H 2.417 -2.577 -3.132", "H 1.259 1.740 -2.251", "H 2.863 -0.030 3.739", "H 3.896 -0.678 -1.564", "H 2.689 -0.205 -0.507", "H 0.669 -2.235 1.749", "H -2.441 -0.902 3.072", "H -0.943 -0.521 3.255", "H -0.587 1.549 1.917", "H 1.017 1.040 -3.617", "H -0.892 -2.564 2.965", "H 0.138 -3.712 3.215"], "intermediate 3": ["O -1.524 -0.483 0.818", "Si -0.083 -0.456 0.019", "N -1.080 -0.350 -1.656", "Si -1.706 -1.895 -2.333", "O 0.614 -1.843 -0.500", "Si 1.817 -2.935 -0.723", "N 0.956 -0.477 1.685", "Si 0.928 1.032 2.682", "O 3.612 -0.214 0.617", "O 2.905 1.747 -1.128", "P 1.446 1.737 -1.472", "O 1.032 1.105 -2.773", "O 0.642 1.006 -0.290", "O 0.909 3.232 -1.356", "O -1.719 3.282 -1.605", "O -2.953 1.868 0.390", "O -1.505 -0.890 3.469", "H -1.546 -0.647 1.797", "H -1.838 0.334 -1.547", "H -2.827 -1.558 -3.238", "H -2.178 -2.748 -1.227", "H -0.607 -2.527 -3.087", "H 1.204 -4.184 -1.231", "H 2.506 -3.209 0.561", "H 2.789 -2.415 -1.713", "H 0.716 -1.296 2.255", "H 1.188 0.648 4.085", "H 2.010 1.897 2.180", "H -0.386 1.684 2.545", "H 3.411 0.490 -0.052", "H 4.207 -0.833 0.170", "H -0.419 0.098 -2.329", "H -0.092 3.288 -1.462", "H 1.944 -0.607 1.385", "H -1.950 2.849 -2.441", "H -2.524 1.005 0.587", "H -2.159 2.738 -0.902", "H -3.866 1.647 0.151", "H -1.743 -1.797 3.721", "H -2.133 -0.325 3.945"]}, "notes_on_the_results": {"doubts": ["A side branch leads to intermediate 3, with another of the molecules bound to the centre. By a scan on the learned potential, with ωB97M-V's energy at its top, breaking the named bond from there, or one like it, is easier than returning to the path. That rival reaction may well be the main one, and the barrier leaves its branch out."]}, "run_times": ["search by a learned potential (OrbMol-v2) plus a model of solvation (40 atoms): 892 s on 32 vCPUs (AMD EPYC).", "convergence of saddles, with the descents to their ends, by B3LYP-D4 in C-PCM water, in PySCF, 11 runs (40 atoms): 594 to 2,240 s each on 16 vCPUs (AMD EPYC, Intel Xeon).", "relaxation of the lowest candidates by B3LYP-D4 in C-PCM water, in PySCF, 5 runs (40 atoms): 1,215 to 1,379 s each on 16 vCPUs (AMD EPYC).", "vibrations by B3LYP-D4 in C-PCM water, in PySCF, 16 runs (40 atoms): 1,025 to 1,640 s each on 32 vCPUs (AMD EPYC, Intel Xeon).", "def2-TZVPD single points in PySCF, in four functionals in SMD water, and in ωB97M-V also in C-PCM and a vacuum, 13 runs (40 atoms): 582 to 1,236 s each on 16 vCPUs (AMD EPYC, Intel Xeon).", "search by a learned potential (OrbMol-v2) plus a model of solvation, 3 runs (16 to 20 atoms): 164 to 636 s each on 16 vCPUs (AMD EPYC, Intel Xeon).", "relaxation of the lowest candidates by B3LYP-D4 in C-PCM water, in PySCF, 2 runs (20 atoms): 182 to 255 s each on 8 vCPUs (AMD EPYC, Intel Xeon).", "vibrations by B3LYP-D4 in C-PCM water, in PySCF, 3 runs (16 to 20 atoms): 174 to 343 s each on 16 vCPUs (AMD EPYC).", "search by a learned potential (OrbMol-v2) plus a model of solvation, 2 runs (3 to 7 atoms): 10 to 22 s each on 4 vCPUs (AMD EPYC).", "relaxation of the lowest candidates by B3LYP-D4 in C-PCM water, in PySCF, 3 runs (3 to 16 atoms): 17 to 256 s each on 4 vCPUs (AMD EPYC).", "vibrations by B3LYP-D4 in C-PCM water, in PySCF, 2 runs (3 to 7 atoms): 7 to 32 s each on 4 vCPUs (AMD EPYC).", "def2-TZVPD single points in PySCF, in four functionals in SMD water, and in ωB97M-V also in C-PCM and a vacuum, 5 runs (3 to 20 atoms): 18 to 464 s each on 4 vCPUs (AMD EPYC, Intel Xeon)."]}